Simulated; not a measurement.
{"formula": "SrPd5Sn2", "space_group": "Immm", "property": "Bader charges", "method": {"name": "r²SCAN, with Bader's analysis of the density", "program": "our DFT code", "known_error": "In our tests on over 100 crystals, our DFT code's and VASP's mean charges of an element differed by 0.01 e in the median, and by about 0.3 e at most, in perchlorates, where our DFT code's match a calculation with all the electrons."}, "notes": ["Sites are numbered by element in the order of the structure's list, and are given only where an element's atoms differ by 0.05 e or more.", "A Bader charge is not an oxidation state: in a salt it's usually smaller, and in an alloy it also counts how the atoms share the space.", "Our own script averages the atoms' charges, and gives any maximum of the density on a bond between two like atoms of a non-metal or metalloid to those atoms.", "Electrons between the atoms, as in an electride, count as an atom's unless the density has a maximum there.", "The values leave out spin–orbit coupling."], "values": {"mean_charges_e": {"Sr": 1.42, "Pd": -0.48, "Sn": 0.5}, "charges_of_unlike_sites_e": {"Pd1": -0.35, "Pd2": -0.52}, "mean_basin_volumes_Å3": {"Sr": 19.0, "Pd": 20.3, "Sn": 19.7}}, "structure": {"cell": {"a": 4.072, "b": 7.296, "c": 10.777}, "sites": [["Sr", "2a", 0, 0, 0], ["Pd", "2d", 0.5, 0, 0.5], ["Pd", "8l", 0, 0.192, 0.3653], ["Sn", "4j", 0.5, 0, 0.2572]], "relaxed_in": "r²SCAN", "starting_structure": "a calculated one from the Alexandria database"}, "ground_state": {"method": "r²SCAN", "program": "our DFT code", "energy_above_hull_meV_per_atom": 84, "magnetic_order": "none"}, "run_times": {"this_property": ["Our DFT code, r²SCAN single point with Bader charges (8 atoms, 540 k-points): 50 s on 4 vCPUs (Intel Xeon)."]}}